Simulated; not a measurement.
{"material": "NiAl(110) on TiB(210) (FeB structure)", "family": "metal films on borides", "design": {"metal": "NiAl(110)", "substrate": "TiB(210)"}, "interface": "NiAl(110) on TiB(210) (FeB structure)", "metal_structure": "caesium chloride", "model": "A clean film on a clean face, at 0 K. It is strained to a common cell with at least six of its atoms to a layer, and never to a smaller one or a multiple of that, even where the two lattices match, so it usually meets the face at many different sites. The work of adhesion is the work to part them, or twice the metal's surface energy if that is less. The contact angle follows from it by the Young–Dupré equation.", "method": "r²SCAN+rVV10 with PAW at 450 eV, in the DFT code. The learned potential PET-MAD searched for the face's reconstruction and the film's placing, and DFT relaxed the lowest that it found, with the ceramic's lower half held and the film's outer layers rigid. There is no dipole correction. Each material's crystal and surface energy, and an insulator's band edges, were calculated once beforehand, and aren't among this design's timed runs.", "check_against_measurements": {"summary": "The work of adhesion was compared with published wetting, mostly read at second hand (Samsonov 1973, Passerone 2006 and 2007, and others). Nearly all is of liquid drops, whose works were divided by 0.78, the median ratio of the liquids' measured tensions to the calculated surface energies. On 18 pairs, changes were 1.21 J/m² off, against 1.36 for predicting none. All 18 were calculated to wet fully, though 13 were measured at over 90°, perhaps on oxidised faces. Each value is then twice the metal's surface energy, whatever the substrate. With one disputed pair, Cu on TiB₂, the method is no better than predicting no change. The height is unchecked. Those pairs are all on TiB₂, ZrB₂ and HfB₂, so the other borides are unchecked, as are films of Sb, Bi and compounds.", "properties": {"work of adhesion": {"bar": "missed, with an error in a change of 1.21 J/m² where at most 0.45 was allowed, and 55% of signs right where 80% were needed", "least_change_taken_as_resolved": "1.3 J/m²"}}}, "warnings": ["The film is perfectly ordered, and none of its elements is let gather at a face. Its contact angle is only formal."], "work_of_adhesion_J_per_m2": 3.96, "work_to_part_J_per_m2": 3.96, "work_to_part_before_sides_relax_J_per_m2": 4.74, "work_to_part_by_PET_MAD_J_per_m2": 3.47, "given_back_as_sides_relax_J_per_m2": {"film": 0.65, "ceramic": 0.13}, "contact_angle_degrees": 11, "metal_surface_energy_J_per_m2": 2.0, "ceramic_surface_energy_mean_of_both_faces_J_per_m2": 3.15, "first_layer_above_highest_ceramic_atom_angstrom": 1.61, "first_layer_to_nearest_ceramic_atom": {"Al–B": {"least_angstrom": 2.3, "mean_angstrom": 2.38, "film_atoms": 7, "film_atoms_near_the_least": 6, "near_means_within_angstrom": 0.35}, "Al–Ti": {"least_angstrom": 2.58, "mean_angstrom": 2.69, "film_atoms": 7, "film_atoms_near_the_least": 7, "near_means_within_angstrom": 0.35}, "Ni–B": {"least_angstrom": 2.03, "mean_angstrom": 2.25, "film_atoms": 7, "film_atoms_near_the_least": 6, "near_means_within_angstrom": 0.35}, "Ni–Ti": {"least_angstrom": 2.53, "mean_angstrom": 2.6, "film_atoms": 7, "film_atoms_near_the_least": 7, "near_means_within_angstrom": 0.35}}, "in_the_top_angstrom_of_a_cell_of_the_bare_face": "4 B and 4 Ti", "area_angstrom2": 78.4, "film_principal_strains": [0.0407, -0.0682], "angle_as_laid_between_film_shortest_in_plane_bond_and_face_shortest_repeat_degrees": 32.2, "k_mesh": [3, 3, 1], "crystals": ["TiB is indexed in Pnma, with a = 6.091 Å, b = 3.044 Å, c = 4.550 Å, as DFT relaxed it. It started from the Crystallography Open Database's entry 9008946, which PET-MAD relaxed first.", "NiAl is indexed in Pm-3m, with a = 2.857 Å, as DFT relaxed it. It started from the Crystallography Open Database's entry 9008802, which PET-MAD relaxed first."], "structure_relaxed_by_PET_MAD": {"cell_angstrom": [[-8.612, 0.0, 0.0], [0.0, -9.1, 0.0], [0.0, 0.0, 26.081]], "elements": ["B", "B", "B", "B", "Ti", "Ti", "Ti", "Ti", "Ti", "Ti", "Ti", "Ti", "B", "B", "B", "B", "B", "B", "B", "B", "Ti", "Ti", "Ti", "Ti", "Ti", "Ti", "Ti", "Ti", "B", "B", "B", "B", "B", "B", "B", "B", "Ti", "Ti", "Ti", "Ti", "Ti", "Ti", "Ti", "Ti", "B", "B", "B", "B", "B", "B", "B", "B", "Ti", "Ti", "Ti", "Ti", "Ti", "Ti", "Ti", "Ti", "B", "B", "B", "B", "Al", "Al", "Al", "Al", "Al", "Al", "Al", "Ni", "Ni", "Ni", "Ni", "Ni", "Ni", "Ni", "Al", "Al", "Al", "Al", "Al", "Al", "Al", "Ni", "Ni", "Ni", "Ni", "Ni", "Ni", "Ni", "Al", "Al", "Al", "Al", "Al", "Al", "Al", "Ni", "Ni", "Ni", "Ni", "Ni", "Ni", "Ni", "Al", "Al", "Al", "Al", "Al", "Al", "Al", "Ni", "Ni", "Ni", "Ni", "Ni", "Ni", "Ni"], "positions_angstrom": [[-2.519, -2.766, 5.5], [-2.519, -7.316, 5.5], [-6.825, -4.058, 5.5], [-6.825, -8.608, 5.5], [-4.529, -3.98, 5.612], [-4.529, -8.53, 5.612], [-0.222, -2.845, 5.612], [-0.222, -7.394, 5.612], [-1.956, -0.565, 6.034], [-1.956, -5.115, 6.034], [-6.262, -1.71, 6.034], [-6.262, -6.26, 6.034], [-3.867, -1.845, 6.2], [-3.867, -6.395, 6.2], [-8.173, -0.43, 6.2], [-8.173, -4.98, 6.2], [-4.717, -2.724, 7.527], [-4.717, -7.274, 7.527], [-0.411, -4.101, 7.527], [-0.411, -8.651, 7.527], [-6.681, -3.989, 7.739], [-6.681, -8.539, 7.739], [-2.375, -2.836, 7.739], [-2.375, -7.386, 7.739], [-4.078, -0.557, 8.168], [-4.078, -5.107, 8.168], [-8.384, -1.718, 8.168], [-8.384, -6.268, 8.168], [-1.742, -0.454, 8.35], [-1.742, -5.004, 8.35], [-6.048, -1.82, 8.35], [-6.048, -6.37, 8.35], [-6.855, -2.731, 9.702], [-6.856, -7.284, 9.722], [-2.548, -4.092, 9.684], [-2.552, -8.637, 9.702], [-0.213, -4.003, 9.887], [-0.211, -8.533, 9.881], [-4.525, -2.832, 9.87], [-4.523, -7.398, 9.885], [-6.226, -0.568, 10.389], [-6.224, -5.128, 10.357], [-1.926, -1.698, 10.33], [-1.926, -6.26, 10.323], [-3.884, -0.452, 10.52], [-3.877, -5.004, 10.49], [-8.177, -1.829, 10.506], [-8.182, -6.364, 10.536], [-4.701, -4.1, 11.8], [-4.696, -8.674, 11.866], [-0.416, -2.73, 11.799], [-0.418, -7.254, 11.832], [-2.357, -3.99, 12.0], [-2.351, -8.542, 12.057], [-6.659, -2.806, 12.053], [-6.685, -7.355, 12.133], [-8.419, -0.54, 12.331], [-8.391, -5.064, 12.427], [-4.081, -1.78, 12.36], [-4.031, -6.281, 12.342], [-1.752, -1.784, 12.624], [-1.76, -6.334, 12.616], [-6.029, -0.498, 12.789], [-6.009, -5.054, 12.681], [-10.222, -5.042, 14.496], [-6.729, -3.797, 14.56], [-11.433, -2.625, 14.565], [-9.047, -7.635, 14.109], [-5.382, -6.316, 14.581], [-7.723, -10.408, 14.694], [-12.867, -8.825, 14.175], [-13.094, -4.115, 13.84], [-9.088, -2.958, 13.853], [-5.355, -1.801, 14.558], [-11.395, -7.077, 14.512], [-7.724, -5.869, 14.74], [-10.28, -9.679, 14.414], [-6.682, -8.38, 14.533], [-12.085, -5.73, 16.482], [-8.422, -4.427, 16.542], [-13.292, -3.192, 16.466], [-10.836, -8.379, 16.489], [-7.125, -7.11, 16.604], [-9.623, -1.873, 16.491], [-5.908, -9.636, 16.56], [-10.827, -3.822, 16.635], [-7.091, -2.527, 16.642], [-12.088, -10.31, 16.472], [-9.637, -6.408, 16.484], [-5.967, -5.096, 16.591], [-8.427, -8.996, 16.541], [-13.251, -7.716, 16.47], [-10.224, -5.112, 18.56], [-6.533, -3.812, 18.56], [-11.455, -2.512, 18.56], [-8.994, -7.712, 18.56], [-5.303, -6.412, 18.56], [-7.764, -10.312, 18.56], [-12.685, -9.012, 18.56], [-12.685, -4.462, 18.56], [-8.994, -3.162, 18.56], [-5.303, -1.862, 18.56], [-11.455, -7.062, 18.56], [-7.764, -5.762, 18.56], [-10.224, -9.662, 18.56], [-6.533, -8.362, 18.56], [-12.07, -5.762, 20.581], [-8.379, -4.462, 20.581], [-13.3, -3.162, 20.581], [-10.84, -8.362, 20.581], [-7.149, -7.062, 20.581], [-9.609, -1.862, 20.581], [-5.918, -9.662, 20.581], [-10.84, -3.812, 20.581], [-7.149, -2.512, 20.581], [-12.07, -10.312, 20.581], [-9.609, -6.412, 20.581], [-5.918, -5.112, 20.581], [-8.379, -9.012, 20.581], [-13.3, -7.712, 20.581]]}, "structure_relaxed_by_DFT": {"cell_angstrom": [[-8.612, 0.0, 0.0], [0.0, -9.1, 0.0], [0.0, 0.0, 26.081]], "elements": ["B", "B", "B", "B", "Ti", "Ti", "Ti", "Ti", "Ti", "Ti", "Ti", "Ti", "B", "B", "B", "B", "B", "B", "B", "B", "Ti", "Ti", "Ti", "Ti", "Ti", "Ti", "Ti", "Ti", "B", "B", "B", "B", "B", "B", "B", "B", "Ti", "Ti", "Ti", "Ti", "Ti", "Ti", "Ti", "Ti", "B", "B", "B", "B", "B", "B", "B", "B", "Ti", "Ti", "Ti", "Ti", "Ti", "Ti", "Ti", "Ti", "B", "B", "B", "B", "Al", "Al", "Al", "Al", "Al", "Al", "Al", "Ni", "Ni", "Ni", "Ni", "Ni", "Ni", "Ni", "Al", "Al", "Al", "Al", "Al", "Al", "Al", "Ni", "Ni", "Ni", "Ni", "Ni", "Ni", "Ni", "Al", "Al", "Al", "Al", "Al", "Al", "Al", "Ni", "Ni", "Ni", "Ni", "Ni", "Ni", "Ni", "Al", "Al", "Al", "Al", "Al", "Al", "Al", "Ni", "Ni", "Ni", "Ni", "Ni", "Ni", "Ni"], "positions_angstrom": [[-2.519, -2.766, 5.5], [-2.519, -7.316, 5.5], [-6.825, -4.058, 5.5], [-6.825, -8.608, 5.5], [-4.529, -3.98, 5.612], [-4.529, -8.53, 5.612], [-0.222, -2.845, 5.612], [-0.222, -7.394, 5.612], [-1.956, -0.565, 6.034], [-1.956, -5.115, 6.034], [-6.262, -1.71, 6.034], [-6.262, -6.26, 6.034], [-3.867, -1.845, 6.2], [-3.867, -6.395, 6.2], [-8.173, -0.43, 6.2], [-8.173, -4.98, 6.2], [-4.717, -2.724, 7.527], [-4.717, -7.274, 7.527], [-0.411, -4.101, 7.527], [-0.411, -8.651, 7.527], [-6.681, -3.989, 7.739], [-6.681, -8.539, 7.739], [-2.375, -2.836, 7.739], [-2.375, -7.386, 7.739], [-4.078, -0.557, 8.168], [-4.078, -5.107, 8.168], [-8.384, -1.718, 8.168], [-8.384, -6.268, 8.168], [-1.742, -0.454, 8.35], [-1.742, -5.004, 8.35], [-6.048, -1.82, 8.35], [-6.048, -6.37, 8.35], [-6.87, -2.728, 9.688], [-6.866, -7.282, 9.717], [-2.562, -4.1, 9.673], [-2.568, -8.646, 9.693], [-0.245, -3.997, 9.89], [-0.243, -8.532, 9.89], [-4.557, -2.843, 9.874], [-4.551, -7.404, 9.883], [-6.246, -0.566, 10.406], [-6.247, -5.116, 10.362], [-1.943, -1.71, 10.34], [-1.942, -6.261, 10.343], [-3.891, -0.446, 10.513], [-3.892, -5.002, 10.48], [-8.195, -1.835, 10.494], [-8.192, -6.373, 10.533], [-4.713, -4.109, 11.786], [-4.701, -8.667, 11.858], [-0.431, -2.729, 11.779], [-0.427, -7.258, 11.83], [-2.356, -3.986, 11.979], [-2.351, -8.537, 12.037], [-6.654, -2.816, 12.023], [-6.674, -7.355, 12.115], [-8.417, -0.544, 12.329], [-8.396, -5.061, 12.432], [-4.082, -1.775, 12.357], [-4.02, -6.278, 12.345], [-1.766, -1.781, 12.617], [-1.762, -6.344, 12.623], [-6.046, -0.489, 12.777], [-6.005, -5.058, 12.66], [-10.23, -5.024, 14.498], [-6.718, -3.802, 14.54], [-11.407, -2.627, 14.545], [-9.044, -7.643, 14.115], [-5.412, -6.292, 14.557], [-7.73, -10.409, 14.7], [-12.881, -8.802, 14.156], [-13.058, -4.107, 13.813], [-9.041, -2.959, 13.799], [-5.375, -1.786, 14.531], [-11.38, -7.068, 14.477], [-7.762, -5.855, 14.746], [-10.282, -9.681, 14.373], [-6.688, -8.385, 14.511], [-12.103, -5.723, 16.438], [-8.44, -4.406, 16.512], [-13.296, -3.2, 16.42], [-10.861, -8.37, 16.454], [-7.138, -7.111, 16.579], [-9.643, -1.871, 16.466], [-5.917, -9.629, 16.54], [-10.85, -3.818, 16.636], [-7.075, -2.528, 16.629], [-12.103, -10.302, 16.448], [-9.653, -6.399, 16.5], [-5.989, -5.097, 16.586], [-8.467, -8.977, 16.505], [-13.27, -7.704, 16.43], [-10.24, -5.108, 18.534], [-6.549, -3.808, 18.534], [-11.47, -2.508, 18.534], [-9.01, -7.707, 18.534], [-5.318, -6.407, 18.534], [-7.779, -10.307, 18.534], [-12.7, -9.007, 18.534], [-12.7, -4.458, 18.534], [-9.01, -3.158, 18.534], [-5.318, -1.858, 18.534], [-11.47, -7.057, 18.534], [-7.779, -5.758, 18.534], [-10.24, -9.657, 18.534], [-6.549, -8.357, 18.534], [-12.085, -5.758, 20.555], [-8.394, -4.458, 20.555], [-13.316, -3.158, 20.555], [-10.855, -8.357, 20.555], [-7.164, -7.057, 20.555], [-9.625, -1.858, 20.555], [-5.934, -9.657, 20.555], [-10.855, -3.808, 20.555], [-7.164, -2.508, 20.555], [-12.085, -10.307, 20.555], [-9.625, -6.407, 20.555], [-5.934, -5.108, 20.555], [-8.394, -9.007, 20.555], [-13.316, -7.707, 20.555]]}, "notes_on_the_results": {"warnings": ["The ceramic's top, from which the height is taken, is at its highest B, and 0.22 Å above the bare face's. Of the atoms in its outer 1 Å, 2 of 8 B have risen by 0.11 to 0.23 Å, 1 of 8 Ti has risen by 0.10 Å and 1 of 8 Ti has sunk by 0.11 Å. The rest have kept their heights within 0.1 Å."]}, "run_times": ["search of a film's placings with PET-MAD (120 atoms): 65 s on 16 vCPUs (Intel Xeon).", "r²SCAN+rVV10 relaxation of a slab, 5 runs (56 to 120 atoms): 39 to 568 s each on 16 vCPUs (AMD EPYC, Intel Xeon)."]}